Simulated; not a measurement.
{"formula": "FePd2Se6", "space_group": "C2/m", "property": "one free layer's structure and bands, and the energy to peel it off the crystal", "method": {"name": "r²SCAN+rVV10, with HSE06 for the gap that is marked so", "program": "dft", "known_error": "Layers with moments or a Hubbard U are all but untested against measurement, and in our tests of r²SCAN+rVV10 on others its exfoliation energies lay within the wide scatter of measurements for three crystals and 35% under the one measurement for a fourth, the gaps of 11 monolayers were on average a fifth narrower than tunnelling spectra give on a substrate (which itself narrows them), and the ionisation energies of three dichalcogenides were within 0.15 eV of the usual values on a substrate, so that with the narrow gaps their affinities came out 0.4 to 0.6 eV too large, while wide-gap BN's ionisation energy was 1.5 eV too small. Those tests were all without HSE06."}, "notes": ["The gap is called direct or indirect in the zone of the layer's magnetic cell.", "Here k is in the reciprocal vectors of the layer's cell.", "The layer's values leave out spin–orbit coupling.", "The free layer keeps the order of spins that it has within the crystal, and no other was tried.", "The crystal's spins or orbitals distort it. The bulk structure given here averages that out, but the layer keeps it, and its strain and contacts are counted from the distorted crystal.", "The shortest contact between the crystal's layers is Se–Se.", "The layer was relaxed with about 14 Å of vacuum between its images, keeping its symmetry, and wasn't tested for distortions or unstable vibrations. Its cell is converged to about 0.3% by its stress, with any steps made between relaxations in fixed cells.", "The space group and the ground state are the bulk crystal's, as are the sizes of the errors in the later notes, though their warnings about the method hold for the layer too.", "The remaining notes are on the crystal's structure and ground state.", "Without a U, r²SCAN+rVV10 can turn an insulating sulfide or selenide with moments into a metal, as r²SCAN did GaV₄S₈ in our tests, though most such metals had no gap in HSE06 either.", "r²SCAN+rVV10 can give a metal moments that are too large, or that the real one lacks, and can choose the wrong order."], "caution": "Some of these results are doubtful; see the notes after them.", "values": {"exfoliation_energy_meV_per_Å2": 21.8, "exfoliation_energy_meV_per_atom": 83, "exfoliation_energy_from_a_better_stacking_meV_per_Å2": 27.6, "layer_band_gap_eV": 0.46, "layer_gap_is_direct": null, "layer_least_direct_gap_eV": 0.52, "layer_least_direct_gap_at": "Γ", "layer_band_gap_hse06_eV": 0.68, "layer_ionisation_energy_eV": 5.52, "layer_electron_affinity_eV": 5.05, "layer_magnetic_order": "antiferromagnetic", "layer_thickness_between_outermost_nuclei_Å": 2.71, "layer_strain_when_freed_percent": {"least": -0.7, "greatest": -0.4}, "layer_spacing_in_the_crystal_Å": 5.61, "shortest_contact_between_layers_Å": 3.54}, "structure": {"free_layer": {"layer_group_in_its_standard_setting": "p-1", "cell": {"a": 7.219, "b": 9.538, "gamma": 101.11}, "columns": ["element", "x", "y", "height_Å", "moment_within_its_sphere_μB"], "atoms": [["Fe", 0.0, 0.0, 0.0, 2.26], ["Fe", 0.5, 0.0, 0.0, -2.26], ["Pd", 0.1675, 0.6692, -0.004, -0.01], ["Pd", 0.6675, 0.6692, -0.004, 0.01], ["Pd", 0.3325, 0.3308, 0.004, 0.01], ["Pd", 0.8325, 0.3308, 0.004, -0.01], ["Se", 0.3886, 0.5548, -1.355, 0.02], ["Se", 0.8886, 0.5548, -1.355, -0.02], ["Se", 0.0527, 0.2149, -1.341, -0.03], ["Se", 0.5527, 0.2149, -1.341, 0.03], ["Se", 0.2239, 0.8971, -1.331, 0.0], ["Se", 0.7239, 0.8971, -1.331, 0.0], ["Se", 0.2761, 0.1029, 1.331, 0.0], ["Se", 0.7761, 0.1029, 1.331, 0.0], ["Se", 0.4473, 0.7851, 1.341, 0.03], ["Se", 0.9473, 0.7851, 1.341, -0.03], ["Se", 0.1114, 0.4452, 1.355, -0.02], ["Se", 0.6114, 0.4452, 1.355, 0.02]], "relaxed_in": "r²SCAN+rVV10"}, "bulk_crystal": {"cell": {"a": 11.399, "b": 3.633, "c": 11.806, "beta": 128.32}, "sites": [["Fe", "2a", 0, 0, 0], ["Pd", "4i", 0.3353, 0, 0.6691], ["Se", "4i", 0.0901, 0, 0.4205], ["Se", "4i", 0.2388, 0, 0.24], ["Se", "4i", 0.4213, 0, 0.0783]], "relaxed_in": "r²SCAN+rVV10", "starting_structure": "a calculated one from the Alexandria database"}}, "ground_state": {"method": "r²SCAN+rVV10", "program": "dft", "energy_above_hull_meV_per_atom": 67, "magnetic_order": "antiferromagnetic"}, "notes_on_the_results": {"notes": ["By an estimate from runs of rigid layers, the crystal would gain 5.8 meV/Å² by sliding its layers to another stacking.", "The layer's gap comes out indirect, with its valence top at Γ and its conduction bottom at a point near k = (0.02, 0.31), but by under 0.1 eV, too little for the method to settle.", "In HSE06, by the DFT code, at the same positions and without spin–orbit coupling, the layer's gap is 0.68 eV. The crystal's gap in HSE06 is zero.", "The cell given is the layer's magnetic one, with 2 times the area of its chemical cell.", "r²SCAN can give a metal moments that the real one lacks, so the layer's may be false, and so may the gap that it has with them.", "The remaining notes are on the crystal's structure and ground state.", "In its magnetic order, a distortion strains the crystal by up to 0.6% and shifts atoms by up to 0.02 Å, which is averaged out in the structure that is given."]}, "run_times": {"this_property": ["r²SCAN+rVV10 single point, 13 runs (18 atoms, spin-polarised): from 26 s (20 k-points, cell with vacuum) to 7.5 min (576 k-points) on 16 vCPUs, summing to 43 min.", "r²SCAN+rVV10 relaxation in a fixed cell, 5 runs (18 atoms, 48 k-points, spin-polarised, cell with vacuum): from 65 s (4 steps) to 71 s (5 steps) on 16 vCPUs (AMD EPYC), summing to 5.6 min.", "r²SCAN+rVV10 single point with band energies, 3 runs (18 atoms, 20 k-points, spin-polarised, cell with vacuum): from 60 s (bands at 33 k-points) to 1.9 min (bands at 116 k-points) on 16 vCPUs, summing to 4.1 min.", "HSE06 single point with band energies, 4 runs (18 atoms, spin-polarised): from 3.4 min (6 k-points, bands at 5 k-points, cell with vacuum) to 9.2 min (60 k-points, bands at 7 k-points) on 32 vCPUs (Intel Xeon), summing to 24 min.", "PBEsol+U single point, 12 runs (18 atoms, spin-polarised): from 8 s (8 k-points) to 99 s (4 k-points, cell with vacuum) on 4 vCPUs, summing to 8.3 min.", "PBEsol+U search for the lowest filling of the orbitals, 2 runs (18 atoms, spin-polarised, light settings): 84 s (8 k-points) and 6.8 min (4 k-points, cell with vacuum) on 4 vCPUs.", "Together these used 28 vCPU-hours."]}}